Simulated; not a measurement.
{"formula": "AgCrOF4", "space_group": "P-1", "property": "magnetocrystalline anisotropy and orbital moments", "method": {"name": "r²SCAN with spin–orbit coupling, by second variation with a local stand-in for r²SCAN's exchange–correlation kernel in the spins' response", "program": "dft", "known_error": "On 20 ferromagnetic metals in our tests, given their measured structures and orders, it had the measured easy direction for 15 and the anisotropy constant within a factor of two for 10, but another order can reverse its sign."}, "notes": ["The finest k-mesh has 3,888 points, with 61 empty bands and a smearing of 0.1 eV.", "An element's sites are numbered as they come in the structure.", "The remaining notes are on the crystal's structure and ground state.", "r²SCAN+U can choose the wrong magnetic order, or give one to a crystal that really has none."], "caution": "The crystal's structure or ground state is in some doubt; see the notes after the results.", "values": {"anisotropy_constant_MJ_per_m3": null}, "structure": {"cell": {"a": 3.562, "b": 5.16, "c": 5.405, "alpha": 78.73, "beta": 76.14, "gamma": 69.4}, "sites": [["Ag", "1a", 0, 0, 0], ["Cr", "1h", 0.5, 0.5, 0.5], ["O", "1g", 0, 0.5, 0.5], ["F", "2i", 0.2801, 0.8305, 0.6534], ["F", "2i", 0.5177, 0.7135, 0.1706]], "relaxed_in": "r²SCAN+U (U = 1 eV on Cr)", "starting_structure": "a calculated one, made by putting other elements into a structure from the Materials Project or the Crystallography Open Database and relaxing it with the learned potential PET-OMat"}, "ground_state": {"method": "r²SCAN+U", "program": "dft", "energy_above_hull_meV_per_atom": 131, "magnetic_order": "ferrimagnetic"}, "notes_on_the_results": {"notes": ["None of the figures below is given as a value, since it is an oxide or a halide that comes out as a metal, which is often false and then spoils the anisotropy.", "Spin–orbit coupling is added to the collinear state by second variation. In r²SCAN the spin moments within atomic spheres are Ag −0.45, Cr 1.60, O −0.32, F1 −0.04, F2 −0.04 μB. This calculation leaves out the U, so its moments and gap differ from the ground state's. The net spin moment gives μ₀M = 0.13 T. The magnetic atoms are taken to be those of Ag and Cr.", "The easiest direction comes out as [−0.72 0.50 1]. Spins along [1 −0.58 0.33] cost 0.081 meV per magnetic atom more, and along [1 0.87 −0.38], the hardest, 0.582. The barrier between the first two is K = 0.290 MJ/m³, to within about 0.016 from the k-points and their smearing.", "Orbital moments within atomic spheres, in second variation, with the spins along [−0.72 0.50 1] and then along [1 −0.58 0.33], and positive where parallel to the atom's spin: Ag 0.038 and 0.064; Cr −0.021 and −0.023; F1 0.000 and −0.003 μB.", "In the calculated order, spins are parallel out to 3.56 Å, and opposed in all of the Ag–Cr pairs at 3.67 Å and in all at 3.78 Å. The real crystal's pattern can be another.", "The remaining notes are on the crystal's structure and ground state.", "The crystal comes out as a metal with its U, which suits insulators: a U favours moments, and an order of charges or orbitals that would open a gap can be missed."]}, "run_times": {"this_property": ["r²SCAN single point with force-theorem magnetic anisotropy, 2 runs (7 atoms, 486 k-points, spin-polarised): 35 s and 2.0 min (3,888-point k-mesh for the non-self-consistent bands) on 16 vCPUs (AMD EPYC).", "pymatgen, Ewald sums of magnetic dipoles: 1 s on 4 vCPUs (Intel Xeon).", "Together these used 42 vCPU-minutes."]}}